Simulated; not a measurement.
{"formula": "PrDyCrN4", "space_group": "P2_1/m", "property": "orbital make-up of the electronic states", "method": {"name": "r²SCAN, with Löwdin's projections of the states", "program": "our DFT code", "known_error": "In our tests on 61 crystals, our DFT code and VASP agreed within 0.05 eV on a centre and 1 point on a share nine times in ten, but another choice of orbitals often changes a share by 10 to 60% of itself, and typically moves a centre by 0.1 eV, or by 0.3 for an early metal's d and 0.7 for a metal's p."}, "notes": ["Our DFT code projects the states on free atoms' orbitals, made orthogonal by Löwdin's method, and our own script averages over energy, so counts and shares are approximate.", "A shell's centre is the mean energy of the middle 80% of its filled states, over all its element's atoms, and its marks are the means around their 10% and 90% points. Its count includes its share of the bonds, so a formally empty shell has one too.", "What a shell has below the lowest energy that is counted, as in the 2s bands of N, O and F, is left out, so its count can be short.", "Energies are from the valence-band top, and states are counted down to −12 eV. A shell may have gaps between its marks, so its centre is a mean and needn't be a level. Weight in a distant band can pull a mark far out, and the centre too.", "The shares of the highest filled and the lowest empty state are means over any states that are degenerate with them. Those within 0.3 eV can differ, since a flatter band nearby can outweigh that state.", "The rest of the states lies in shells that aren't named, such as most elements' outer s, or in no orbital, as between the atoms. Most metals' empty p shells aren't projected on, so their neighbours' counts and shares take in part of that weight.", "The d shells of Pr and Dy are wide enough to take in part of the neighbours' states, so their weight in the filled states can be too high.", "The remaining notes are on the crystal's structure and ground state.", "Pr and Dy are calculated as trivalent, with their 4f electrons held in the core, so those moments and levels are left out. Their PAW files are pslibrary's, regenerated with an added f projector that was set by agreement with VASP.", "The gap in r²SCAN is typically 20 to 30% too narrow, by our tests."], "structure": {"cell": {"a": 5.554, "b": 5.474, "c": 6.846, "beta": 108.2}, "sites": [["Pr", "2e", 0.2197, 0.25, 0.4324], ["Dy", "2e", 0.2936, 0.25, 0.9607], ["Cr", "2e", 0.7388, 0.25, 0.8094], ["N", "2e", 0.9132, 0.25, 0.0603], ["N", "2e", 0.9374, 0.25, 0.6576], ["N", "4f", 0.4681, 0.5058, 0.2435]], "relaxed_in": "r²SCAN", "starting_structure": "a calculated one from the Alexandria database"}, "values": {"filled_shells": {"Pr 5d": {"electrons_per_atom": 1.4, "centre_eV": -2.52, "lower_mark_eV": -4.1, "upper_mark_eV": -0.9}, "Dy 5d": {"electrons_per_atom": 1.4, "centre_eV": -2.52, "lower_mark_eV": -4.1, "upper_mark_eV": -0.9}, "Cr 3d": {"electrons_per_atom": 4.1, "centre_eV": -3.58, "lower_mark_eV": -4.4, "upper_mark_eV": -2.4}, "N 2p": {"electrons_per_atom": 3.9, "centre_eV": -2.34, "lower_mark_eV": -4.1, "upper_mark_eV": -0.7}}, "shares_within_0.3_eV_of_the_valence_band_top_percent": {"N 2p": 91, "Dy 5d": 3, "Pr 5d": 2, "Cr 3d": 1, "the rest": 3}, "shares_within_0.3_eV_of_the_conduction_band_bottom_percent": {"Cr 3d": 48, "N 2p": 21, "Pr 5d": 16, "Dy 5d": 9, "the rest": 6}, "shares_of_the_highest_filled_state_percent": {"N 2p": 95, "Dy 5d": 1, "Cr 3d": 1, "the rest": 2}, "shares_of_the_lowest_empty_state_percent": {"Cr 3d": 51, "N 2p": 20, "Pr 5d": 16, "Dy 5d": 7, "the rest": 6}}, "ground_state": {"method": "r²SCAN", "program": "our DFT code", "energy_above_hull_meV_per_atom": 34, "magnetic_order_without_4f_moments": "none"}, "run_times": {"this_property": ["Our DFT code, r²SCAN single point with density of states (14 atoms, 100 k-points, 990-point k-mesh for the density of states): 31 s on 16 vCPUs (Intel Xeon)."]}}